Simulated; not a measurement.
{"formula": "HgCd2SeS2", "space_group": "Cmc2_1", "property": "large polarons", "method": {"name": "r²SCAN+rVV10, by Fröhlich's model and Feynman's solution of it, from the band masses, the Born charges and the vibrations at Γ, with the response to a field in r²SCAN", "program": "dft", "known_error": "In our tests on six simple semiconductors and halides, the electrons' coupling lay within 20% of the value that follows from measurements in five (listed by Devreese, arXiv:cond-mat/0004497) and was half of it in CuCl (whose measured phonon we took from memory), and holes, edges of d or f bands and compounds of Pb, Bi or Po weren't tested."}, "notes": ["Spin–orbit coupling is left out. Where an edge is made of the levels of Hg or Se, other than s levels, it can change that carrier's mass severalfold, and the other values change with the mass.", "Masses are in electron masses, at the polar phonons' energy from each band edge, and α is the Fröhlich coupling. The model leaves out short-range forces, which can trap a carrier whatever its α.", "The remaining notes are on the crystal's structure and ground state.", "Without spin–orbit coupling, a narrow gap in r²SCAN+rVV10 of a compound of Sb, Te, Hg or Tl can be too wide as well as too narrow."], "caution": "Some of these results are doubtful; see the notes after them.", "values": {"electron_frohlich_coupling": 0.474, "electron_polaron_binding_meV": 12, "electron_polaron_mass_m_e": 0.1, "hole_frohlich_coupling": 1.33, "hole_polaron_binding_meV": 33, "hole_polaron_mass_m_e": 1.2, "mean_longitudinal_polar_phonon_meV": 25}, "structure": {"cell": {"a": 12.623, "b": 7.278, "c": 6.87}, "sites": [["Hg", "4a", 0, 0.1774, 0], ["Cd", "8b", 0.1722, 0.3383, 0.4831], ["Se", "4a", 0, 0.1718, 0.6115], ["S", "8b", 0.1696, 0.3363, 0.114]], "relaxed_in": "r²SCAN+rVV10", "starting_structure": "a calculated one from the Alexandria database"}, "ground_state": {"method": "r²SCAN+rVV10", "program": "dft", "energy_above_hull_meV_per_atom": 29, "magnetic_order": "none"}, "notes_on_the_results": {"notes": ["ε∞ is 6.80 and ε₀ is 12.1, and 1/ε∞ − 1/ε₀, as a mean over directions, is 0.0639. The longitudinal polar modes that screen most lie between 7 and 36 meV. One mean stands for them only roughly.", "Electrons, at Γ: the conductivity mass is 0.095, and α uses ⟨√m⟩² = 0.092. Summed over the polar modes, α is 0.47, and with a mean phonon of 25 meV the length √(ħ/2mω) is 40.7 Å. The polaron is bound by 11.9 meV, and its mass is 0.10.", "Holes, at Γ: the conductivity mass is 0.92, and α uses ⟨√m⟩² = 0.71, over 2 bands. Summed over the polar modes, α is 1.33, and with a mean phonon of 25 meV the length √(ħ/2mω) is 14.8 Å. The polaron is bound by 33.4 meV, and its mass is 1.2. With the band's anisotropy, the coupling adds to the polaron's mass, to first order, as α = 1.53 would in a round band. By direction and band, the masses run from about 0.087 to 1.6 or more, so one mass stands for them only roughly.", "Each band within 0.12 eV of an edge is calculated out to 0.4 Å⁻¹ from it, and interpolated smoothly between the calculated directions. The conductivity mass is from the carriers' mean squared speed in those bands, by Boltzmann's weights. Their kT is set to two fifths of the phonons' energy, so that a parabolic band's current would be carried at that energy.", "For the coupling and the range of masses, a band is taken as a parabola in each direction, which understates α and the polaron's mass where it flattens further out. Where it doesn't reach the phonons' energy, the parabola is fitted where it comes nearest to that, and is rough. In the coupling, a split-off band counts by its Boltzmann factor at 300 K, or is left out if it's over 0.04 eV away and flat in some direction. A polaron's mass is the conductivity mass times the factor that Feynman's whole solution gives for the ellipsoid that best fits its band.", "With so narrow a calculated gap, ε∞ and a light band's mass can be far off, and the polarons' values with them."]}, "run_times": {"this_property": ["r²SCAN+rVV10 finite-difference Γ-point phonons with their ground state (12 atoms, 72 k-points): 3.8 min on 16 vCPUs (AMD EPYC).", "r²SCAN DFPT permittivity and Born charges with their ground state (12 atoms, 72 k-points, further k-points of its own for the field's response): 69 s on 16 vCPUs (AMD EPYC).", "r²SCAN+rVV10 single point with band energies (12 atoms, 72 k-points, bands at 56 k-points): 17 s on 16 vCPUs (AMD EPYC).", "Together these used 83 vCPU-minutes."]}}